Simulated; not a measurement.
{"formula": "Tl2Cd2(SO4)3", "space_group": "P2_13", "property": "the elastic constants, and the bulk, shear and Young's moduli", "method": {"name": "small strains, starting from the crystal as relaxed in r²SCAN+rVV10", "program": "our DFT code", "run_in": "r²SCAN+rVV10", "as_run": ["Our DFT code strained the relaxed crystal, in r²SCAN+rVV10."], "in_general": "The cell is strained slightly along each independent direction, its atoms are relaxed, and the elastic constants are read from the stresses, in the ground state's own method and magnetic order. The moduli are Hill's means for a dense polycrystal at 0 K. They say how a perfect crystal gives at first, and nothing of when it yields or breaks. Our DFT code, VASP or ABINIT gives the forces and stresses, and our own scripts fit the constants to them. Outside our DFT code they also relax the atoms, and they correct VASP's stress for its cutoff."}, "notes": ["Our DFT code strained the relaxed crystal, in r²SCAN+rVV10."], "values": {"bulk_modulus_in_GPa": 40, "shear_modulus_in_GPa": 22, "Young's_modulus_in_GPa": 57}, "structure": {"cell": {"a": 10.254}, "sites": [["Tl", "4a", 0.0609, 0.0609, 0.0609], ["Tl", "4a", 0.8203, 0.8203, 0.8203], ["Cd", "4a", 0.3377, 0.3377, 0.3377], ["Cd", "4a", 0.5828, 0.5828, 0.5828], ["S", "12b", 0.0135, 0.2295, 0.3788], ["O", "12b", 0.0282, 0.5953, 0.1578], ["O", "12b", -0.0039, 0.0505, 0.7682], ["O", "12b", 0.0306, 0.8218, 0.2223], ["O", "12b", 0.103, 0.8447, 0.7317]], "relaxed_in": "r²SCAN+rVV10", "starting_structure": "a measured one from the Crystallography Open Database"}, "notes_on_the_results": {"notes": ["Elastic constants in GPa (atoms relaxed under strains of about 1%): C₁₁ = 71.5, C₁₂ = 24.8, C₄₄ = 21.9.", "A polycrystal, by Hill's mean: bulk modulus 40.4 GPa, shear modulus 22.5 GPa, Young's modulus 56.9 GPa, Poisson's ratio 0.27."]}, "run_times": {"this_calculation": ["Our DFT code, r²SCAN+rVV10 relaxation in a fixed cell for the elastic constants, 3 runs (76 atoms, 3×3×3 k-mesh): from 58 s (1 step) to 7.4 min (8 steps) on 16 vCPUs (AMD EPYC), summing to 16 min."]}}